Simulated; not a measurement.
{"formula": "Cu2CdSiTe2Se2", "space_group": "Fmm2", "property": "large polarons", "method": {"name": "r²SCAN+rVV10, by Fröhlich's model and Feynman's solution of it, from the band masses, the Born charges and the vibrations at Γ, with the response to a field in r²SCAN", "program": "dft", "known_error": "In our tests on six simple semiconductors and halides, the electrons' coupling lay within 20% of the value that follows from measurements in five (listed by Devreese, arXiv:cond-mat/0004497) and was half of it in CuCl (whose measured phonon we took from memory), and holes, edges of d or f bands and compounds of Pb, Bi or Po weren't tested."}, "notes": ["Spin–orbit coupling is left out. Where an edge is made of the levels of Te or Se, other than s levels, it can change that carrier's mass severalfold, and the other values change with the mass.", "Masses are in electron masses, at the polar phonons' energy from each band edge, and α is the Fröhlich coupling. The model leaves out short-range forces, which can trap a carrier whatever its α.", "Here k is in the reciprocal vectors of the cell that is given.", "The remaining notes are on the crystal's structure and ground state.", "r²SCAN+rVV10 puts Cu's and Ag's filled d levels too high, so such a compound's gap is typically 0.6 to 1.1 eV too narrow, and can close."], "caution": "Some of these results are doubtful; see the notes after them.", "structure": {"cell": {"a": 8.347, "b": 8.419, "c": 11.27}, "sites": [["Cu", "8b", 0.25, 0.25, 0], ["Cd", "4a", 0, 0, 0.2271], ["Si", "4a", 0, 0, 0.7296], ["Te", "8c", 0, 0.2308, 0.8715], ["Se", "8d", 0.2215, 0, 0.6047]], "relaxed_in": "r²SCAN+rVV10", "starting_structure": "a calculated one from the Open Quantum Materials Database"}, "values": {"electron_frohlich_coupling": null, "electron_polaron_binding_meV": null, "electron_polaron_mass_m_e": null, "hole_frohlich_coupling": 0.373, "hole_polaron_binding_meV": 8.1, "hole_polaron_mass_m_e": 0.45, "mean_longitudinal_polar_phonon_meV": 22}, "ground_state": {"method": "r²SCAN+rVV10", "program": "dft", "energy_above_hull_meV_per_atom": 32, "magnetic_order": "none"}, "notes_on_the_results": {"notes": ["ε∞ is 9.74 and ε₀ is 12.1, and 1/ε∞ − 1/ε₀, as a mean over directions, is 0.0202. The longitudinal polar modes that screen most lie between 9 and 48 meV. One mean stands for them only roughly.", "Electrons, at Γ: the conductivity mass is 0.11, and α uses ⟨√m⟩² = 0.11. Summed over the polar modes, α is 0.17, and with a mean phonon of 22 meV the length √(ħ/2mω) is 40.7 Å. The polaron is bound by 3.8 meV, and its mass is 0.11. None of these numbers for the electrons counts as a value, since in r²SCAN+rVV10 another valley at the zone-boundary point k = (1, 0, 0), or a flat stretch of the band, lies within 0.05 eV of their edge, and the model leaves that out.", "Holes, at Γ: the conductivity mass is 0.40, and α uses ⟨√m⟩² = 0.53. Summed over the polar modes, α is 0.37, and with a mean phonon of 22 meV the length √(ħ/2mω) is 18.3 Å. The polaron is bound by 8.1 meV, and its mass is 0.45. With the band's anisotropy, the coupling adds to the polaron's mass, to first order, as α = 0.60 would in a round band. By direction and band, the masses run from about 0.11 to 4.4 or more, so one mass stands for them only roughly.", "Each band within 0.12 eV of an edge is calculated out to 0.4 Å⁻¹ from it, and interpolated smoothly between the calculated directions. The conductivity mass is from the carriers' mean squared speed in those bands, by Boltzmann's weights. Their kT is set to two fifths of the phonons' energy, so that a parabolic band's current would be carried at that energy.", "For the coupling and the range of masses, a band is taken as a parabola in each direction, which understates α and the polaron's mass where it flattens further out. Where it doesn't reach the phonons' energy, the parabola is fitted where it comes nearest to that, and is rough. In the coupling, a split-off band counts by its Boltzmann factor at 300 K, or is left out if it's over 0.04 eV away and flat in some direction. A polaron's mass is the conductivity mass times the factor that Feynman's whole solution gives for the ellipsoid that best fits its band.", "With so narrow a calculated gap, ε∞ and a light band's mass can be far off, and the polarons' values with them."]}, "run_times": {"this_property": ["r²SCAN+rVV10 finite-difference Γ-point phonons with their ground state (8 atoms, 200 k-points): 2.5 min on 16 vCPUs (AMD EPYC).", "r²SCAN DFPT permittivity and Born charges with their ground state (8 atoms, 200 k-points, further k-points of its own for the field's response): 70 s on 16 vCPUs (AMD EPYC).", "r²SCAN+rVV10 single point with band energies, 4 runs (8 atoms, 128 k-points): from 14 s (bands at 4 k-points) to 26 s (bands at 56 k-points) on 4 vCPUs (AMD EPYC), summing to 74 s.", "Together these used 64 vCPU-minutes."]}}